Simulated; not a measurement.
{"formula": "La3GdO", "space_group": "Pm-3m", "property": "optical response and colour of a metal", "method": {"name": "r²SCAN+rVV10", "program": "dft", "known_error": "In our tests on 21 metals, its reflectance near 633 nm missed the measured one by 4 percentage points in the median, but by 19 to 28 in copper, TiN and AuAl₂, and in an earlier test by 38 in VN."}, "notes": ["The spectrum is that of independent particles, without local fields or spin–orbit coupling. The free electrons' damping isn't calculated, but taken as 0.1 eV. The transitions between bands are smeared by 0.1 eV, and their lifetimes, which would smooth peaks and dips, are left out.", "A reflectance is a flat surface's at normal incidence, and the colour is that of its mirror reflection in daylight. They and ε are means over polarisations. The film is free-standing and has that mean ε, and the sunlight is AM1.5G. The sphere is far smaller than the wavelength, and a value for a range is a mean over photon energy.", "The lowest plasmon is taken as the first energy at which ε₁ rises through zero with an ε₂ under 2, or under 5 if that zero is sharp. The strongest peak of energy loss can lie far higher. Over 8 eV ε₁ often grazes zero, so the plasmon can be many eV wide, and another zero could have counted. Its energy hasn't been tested against measurement."], "caution": "The crystal's structure or ground state is in some doubt; see the notes after the results.", "structure": {"cell": {"a": 5.173}, "sites": [["La", "3c", 0, 0.5, 0.5], ["Gd", "1a", 0, 0, 0], ["O", "1b", 0.5, 0.5, 0.5]], "relaxed_in": "r²SCAN+rVV10", "starting_structure": "a calculated one from the Alexandria database"}, "values": {"unscreened_plasma_energy_of_free_electrons_eV": 3.23, "polarisation_of_plasmon_and_onset": "in the direction in which the crystal conducts best", "lowest_plasmon_eV": 10.59, "interband_onset_eV": null, "reflectance_percent": {"450 nm": 62, "550 nm": 64, "633 nm": 67, "650 nm": 67}, "permittivity_at_633_nm": {"ε1": -11, "ε2": 17}, "interband_ε2": {"0.5 eV": 83, "0.75 eV": 62, "1 eV": 46, "1.25 eV": 37, "1.5 eV": 29, "2 eV": 16, "3 eV": 7.2, "5 eV": 3.0}, "plasmonic_quality_−ε1/ε2_at_633_nm": 0.65, "colour_CIELAB": {"L*": 84, "a*": 1, "b*": 1, "C*": 2}, "sunlight_absorbed_by_an_opaque_piece_percent": 33, "daylight_through_a_10_nm_film_percent": 27, "width_of_hyperbolic_range_eV": null, "absorption_of_a_small_sphere_in_water_um2_per_um3": {"400 to 700 nm": 20, "700 to 1350 nm": 4.2}, "mean_interband_ε2_from_800_to_2500_nm": 49}, "ground_state": {"method": "r²SCAN+rVV10", "program": "dft", "energy_above_hull_meV_per_atom": null, "magnetic_order": "antiferromagnetic"}, "notes_on_the_results": {"notes": ["The DFT code found the electrons' ground state again for the spectrum, with its own PAW datasets, at the structure that an earlier build had relaxed. The spectrum's ε₁ includes, at each photon energy, the part from the empty bands above those that are summed, and from the atoms' cores where their datasets allow that.", "The free electrons' plasma energy is 3.23 eV (3.9 along a, 2.9 along c and 2.9 along b). The plasmon is given for light polarised in the direction in which the crystal conducts best. That polarisation's ε₁ first rises through zero at 7.05 eV, but with an ε₂ of 2.1 that is too damped to count as a plasmon. With such a loss a zero counts only if its width is under a fifth of its energy, and this one's width is 2.29 eV. The lowest zero that is sharp, or has little loss, is the plasmon at 10.59 eV.", "For light polarised in the direction in which the crystal conducts best, the ε₂ of the transitions between bands is already over 1 at 0.3 eV, the lowest energy that is looked at, so no onset is given. A clear window, in which it stays under 1 just above the plasmon, is looked for only where the plasmon lies under 5 eV.", "At 633 nm, depending on the polarisation, the reflectance runs from 64 to 68%, a contrast of 4 points.", "The absorption of a small sphere of it in water has no strong, clear peak between 0.5 and 5 eV, but rises to 132 μm² per μm³ by 5 eV. The sphere's plasmon needs ε₁ near −3.5 and a small ε₂.", "From 6.80 eV to 7.05 eV, ε₁ is negative for one polarisation and positive for another. But to count as hyperbolic it has to be larger in size than ε₂ in both, and no such range is 0.05 eV wide. Within that stretch it comes nearest at 7.02 eV, where ε is −0.07 + 2.1i along a and 0.07 + 2.3i along b.", "These are the figures of the magnetic order that is given, and can change much with that order. The plasma energy and colour can be far off if the moments are false. Its magnetic order, with its orbitals, has less symmetry than the structure, and so adds to any difference between polarisations. Domains, or warmth, would average that part out. r²SCAN+rVV10 misplaces the f levels of La and Gd, so the transitions from or to them are unreliable.", "The order of its spins splits polarisations that the structure makes alike, so its contrast between polarisations and any hyperbolic range may owe something to that order, and aren't given as values.", "ε₁ only grazes zero at the plasmon of 10.59 eV, so a small change in ε₁ would remove that crossing. At energies just above the plasmon it stays under 0.05, and it turns negative again at 10.93 eV. Its widest positive stretch after that is from 11.56 eV to 23.78 eV.", "The remaining notes are on the crystal's structure and ground state.", "In its magnetic order, a distortion strains the crystal by up to 0.3%, which is averaged out in the structure that is given.", "r²SCAN+rVV10 can choose the wrong magnetic order in a metal."]}, "run_times": {"this_property": ["r²SCAN+rVV10 single point with independent-particle optics (10 atoms, 320 k-points, 174 empty bands, k·p interpolation between 80 of the k-points, spin-polarised): 6.2 min on 16 vCPUs (Intel Xeon)."]}}